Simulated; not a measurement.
{"formula": "BaMg10Ag2", "space_group": "Fmmm", "property": "plasma frequency and Fermi velocity", "method": {"name": "r²SCAN", "program": "The DFT code and BoltzTraP2 26.3.1", "known_error": "In our tests on 28 metals, its plasma frequencies missed the measured ones by 13% in the median and were mostly too high, most of all in the magnets Fe and FeSn, at 1.7 and 2.6 times the measured."}, "notes": ["BoltzTraP2 interpolated the bands from 2178 irreducible k-points. The sums over the Fermi surface are at 300 K, without spin–orbit coupling. The plasma frequency is Drude's, unscreened. All electrons are taken to have one mean free path λ, which isn't calculated. Correlations that make electrons heavier are left out."], "structure": {"cell": {"a": 5.765, "b": 14.499, "c": 14.811}, "sites": [["Ba", "4a", 0, 0, 0], ["Mg", "8e", 0.25, 0.25, 0], ["Mg", "16m", 0, 0.107, 0.3821], ["Mg", "16m", 0, 0.171, 0.1815], ["Ag", "8d", 0.25, 0, 0.25]], "relaxed_in": "r²SCAN", "starting_structure": "a calculated one from the Alexandria database"}, "values": {"plasma_frequency_eV": 4.45, "rms_fermi_velocity_1e5_m_per_s": 5.8, "resistivity_times_mean_free_path_1e-16_ohm_m2": 16.0, "lowest_plasma_frequency_eV": 4.02, "highest_plasma_frequency_eV": 4.85, "resistivity_times_mean_free_path_along_best_axis_1e-16_ohm_m2": 14.6, "resistivity_times_mean_free_path_along_worst_axis_1e-16_ohm_m2": 18.0}, "ground_state": {"method": "r²SCAN", "program": "dft", "energy_above_hull_meV_per_atom": 38, "magnetic_order": "none"}, "notes_on_the_results": {"notes": ["The plasma frequency is 4.85 eV along a, 4.43 along b and 4.02 along c, with a root mean square of 4.45. On their own k-mesh, these sums have 0.54 states per eV and atom at the Fermi level.", "The resistivity times λ is 14.6 × 10⁻¹⁶ Ω m² along a, 15.8 along b and 18.0 along c, with a harmonic mean of 16.0."]}, "run_times": {"this_property": ["r²SCAN single point with band energies, 10 runs (13 atoms, 160 k-points): from 9 s (bands at 57 k-points) to 61 s (bands at 1,089 k-points) on 16 vCPUs, summing to 4.4 min.", "BoltzTraP2, band interpolation and Boltzmann transport, 5 runs (13 atoms, 8 bands): from 6 s (57 irreducible k-points) to 39 s (2,178 irreducible k-points) on 4 vCPUs (AMD EPYC), summing to 69 s.", "Together these used 75 vCPU-minutes."]}}